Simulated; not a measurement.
{"series": "exchange with a surface group, as the crystal changes (reaction: AsH₂C(CH₃)₃(g) + Cl* → AsHC(CH₃)₃* + HCl(g); face: (001)-β2(2×4); cover of the other sites: none; site: a threefold atom at the trench's edge and the dimer atom that it bears; other atom's group: H)", "what_changes": "the crystal", "about": "These values are gathered from the members' own records, and the series may have further members that aren't given here. A pair of members is compared in the methods that have both. The methods disagree on it if two put it in opposite orders, each by more than any stated margin, and it's otherwise too close to tell if one is within that margin. Signs are counted likewise. A percentage is null where the mean size is within the margin. Agreement between methods doesn't show that they're right.", "quantities": [{"quantity": "the largest rise on the whole way from the reactants to the products, any desorption included, in eV", "methods_and_checks": ["Plane-wave PAW DFT on slabs in the DFT code, with no zero-point terms. A learned potential proposed the structures, r²SCAN+rVV10 converged them, and any other method is a single point on those. This sort of step hasn't been checked against measurements. Where 17 of our saddles' energies from the gas were set against experiments, mostly for small molecules on silicon and metals, r²SCAN+rVV10 was off by 0.38 eV on average (70% of their mean size), and too low in 16. On the same structures the error was 0.30 eV (55%) in rev-vdW-DF2, 0.28 eV (51%) in RPBE. RPBE has no dispersion term, so can put a state that dispersion binds, as it does a large adsorbed molecule, far too high. The methods' agreement is therefore also counted without it."], "members": [{"member": "GaAs, at a surface Ga atom at the trench's edge", "note": "No saddle was found. Its own record lists a doubt. Its largest rise ends at a product far above its lowest.", "r²SCAN+rVV10": 2.15, "HSE06-D3(BJ)": 2.22, "rev-vdW-DF2": 1.81, "RPBE": 1.38, "ωB97M-V": 2.21}, {"member": "InAs, at a surface In atom at the trench's edge", "note": "Its own record lists a doubt. Its largest rise ends at a product far above its lowest.", "r²SCAN+rVV10": 1.91, "HSE06-D3(BJ)": 1.99, "rev-vdW-DF2": 1.62, "RPBE": 1.35}], "agreement": {"margin": 0.03, "all methods but RPBE": {"on_each_member's_sign": {"agree": 2, "disagree": 0}, "on_each_pair's_order": {"agree": 1, "disagree": 0}}, "all methods": {"on_each_member's_sign": {"agree": 2, "disagree": 0}, "on_each_pair's_order": {"agree": 0, "disagree": 0, "too_close_to_tell": 1}}, "HSE06-D3(BJ) against r²SCAN+rVV10": {"on_each_member's_sign": {"agree": 2, "disagree": 0}, "on_each_pair's_order": {"agree": 1, "disagree": 0}, "mean_difference": 0.075, "mean_absolute_difference_as_percent_of_the_mean_size": 3.7, "mean_absolute_difference_in_changes_between_members_as_percent_of_their_mean_size": 4.2}, "rev-vdW-DF2 against r²SCAN+rVV10": {"on_each_member's_sign": {"agree": 2, "disagree": 0}, "on_each_pair's_order": {"agree": 1, "disagree": 0}, "mean_difference": -0.315, "mean_absolute_difference_as_percent_of_the_mean_size": 15.5, "mean_absolute_difference_in_changes_between_members_as_percent_of_their_mean_size": 20.8}, "RPBE against r²SCAN+rVV10": {"on_each_member's_sign": {"agree": 2, "disagree": 0}, "on_each_pair's_order": {"agree": 0, "disagree": 0, "too_close_to_tell": 1}, "mean_difference": -0.665, "mean_absolute_difference_as_percent_of_the_mean_size": 32.8, "mean_absolute_difference_in_changes_between_members_as_percent_of_their_mean_size": 87.5}}}, {"quantity": "the adsorption energy, in eV", "methods_and_checks": ["Plane-wave PAW DFT on slabs in the DFT code, with no zero-point terms. A learned potential proposed the structures, r²SCAN+rVV10 converged them, and any other method is a single point on those. This sort of step hasn't been checked against measurements. Where 17 of our saddles' energies from the gas were set against experiments, mostly for small molecules on silicon and metals, r²SCAN+rVV10 was off by 0.38 eV on average (70% of their mean size), and too low in 16. On the same structures the error was 0.30 eV (55%) in rev-vdW-DF2, 0.28 eV (51%) in RPBE. RPBE has no dispersion term, so can put a state that dispersion binds, as it does a large adsorbed molecule, far too high. The methods' agreement is therefore also counted without it."], "members": [{"member": "GaAs, at a surface Ga atom at the trench's edge", "note": "Its own record lists a doubt. Its largest rise ends at a product far above its lowest.", "r²SCAN+rVV10": -1.22, "HSE06-D3(BJ)": -1.48, "rev-vdW-DF2": -0.97, "RPBE": -0.08, "ωB97M-V": -1.29}, {"member": "InAs, at a surface In atom at the trench's edge", "note": "Its own record lists a doubt. Its largest rise ends at a product far above its lowest.", "r²SCAN+rVV10": -1.05, "HSE06-D3(BJ)": -1.31, "rev-vdW-DF2": -0.84, "RPBE": -0.07}], "agreement": {"margin": 0.03, "all methods but RPBE": {"on_each_member's_sign": {"agree": 2, "disagree": 0}, "on_each_pair's_order": {"agree": 1, "disagree": 0}}, "all methods": {"on_each_member's_sign": {"agree": 2, "disagree": 0}, "on_each_pair's_order": {"agree": 0, "disagree": 0, "too_close_to_tell": 1}}, "HSE06-D3(BJ) against r²SCAN+rVV10": {"on_each_member's_sign": {"agree": 2, "disagree": 0}, "on_each_pair's_order": {"agree": 1, "disagree": 0}, "mean_difference": -0.26, "mean_absolute_difference_as_percent_of_the_mean_size": 22.9, "mean_absolute_difference_in_changes_between_members_as_percent_of_their_mean_size": 0.0}, "rev-vdW-DF2 against r²SCAN+rVV10": {"on_each_member's_sign": {"agree": 2, "disagree": 0}, "on_each_pair's_order": {"agree": 1, "disagree": 0}, "mean_difference": 0.23, "mean_absolute_difference_as_percent_of_the_mean_size": 20.3, "mean_absolute_difference_in_changes_between_members_as_percent_of_their_mean_size": 23.5}, "RPBE against r²SCAN+rVV10": {"on_each_member's_sign": {"agree": 2, "disagree": 0}, "on_each_pair's_order": {"agree": 0, "disagree": 0, "too_close_to_tell": 1}, "mean_difference": 1.06, "mean_absolute_difference_as_percent_of_the_mean_size": 93.4, "mean_absolute_difference_in_changes_between_members_as_percent_of_their_mean_size": 94.1}}}, {"quantity": "the reaction energy, in eV", "methods_and_checks": ["Plane-wave PAW DFT on slabs in the DFT code, with no zero-point terms. A learned potential proposed the structures, r²SCAN+rVV10 converged them, and any other method is a single point on those. This sort of step hasn't been checked against measurements. Where 17 of our saddles' energies from the gas were set against experiments, mostly for small molecules on silicon and metals, r²SCAN+rVV10 was off by 0.38 eV on average (70% of their mean size), and too low in 16. On the same structures the error was 0.30 eV (55%) in rev-vdW-DF2, 0.28 eV (51%) in RPBE. RPBE has no dispersion term, so can put a state that dispersion binds, as it does a large adsorbed molecule, far too high. The methods' agreement is therefore also counted without it."], "members": [{"member": "GaAs, at a surface Ga atom at the trench's edge", "note": "Its own record lists a doubt. Its largest rise ends at a product far above its lowest.", "r²SCAN+rVV10": 0.3, "HSE06-D3(BJ)": 0.08, "rev-vdW-DF2": 0.27, "RPBE": 0.78, "ωB97M-V": 0.25}, {"member": "InAs, at a surface In atom at the trench's edge", "note": "Its own record lists a doubt. Its largest rise ends at a product far above its lowest.", "r²SCAN+rVV10": 0.29, "HSE06-D3(BJ)": 0.07, "rev-vdW-DF2": 0.26, "RPBE": 0.77}], "agreement": {"margin": 0.03, "all methods but RPBE": {"on_each_member's_sign": {"agree": 2, "disagree": 0}, "on_each_pair's_order": {"agree": 0, "disagree": 0, "too_close_to_tell": 1}}, "all methods": {"on_each_member's_sign": {"agree": 2, "disagree": 0}, "on_each_pair's_order": {"agree": 0, "disagree": 0, "too_close_to_tell": 1}}, "HSE06-D3(BJ) against r²SCAN+rVV10": {"on_each_member's_sign": {"agree": 2, "disagree": 0}, "on_each_pair's_order": {"agree": 0, "disagree": 0, "too_close_to_tell": 1}, "mean_difference": -0.22, "mean_absolute_difference_as_percent_of_the_mean_size": 74.6, "mean_absolute_difference_in_changes_between_members_as_percent_of_their_mean_size": null}, "rev-vdW-DF2 against r²SCAN+rVV10": {"on_each_member's_sign": {"agree": 2, "disagree": 0}, "on_each_pair's_order": {"agree": 0, "disagree": 0, "too_close_to_tell": 1}, "mean_difference": -0.03, "mean_absolute_difference_as_percent_of_the_mean_size": 10.2, "mean_absolute_difference_in_changes_between_members_as_percent_of_their_mean_size": null}, "RPBE against r²SCAN+rVV10": {"on_each_member's_sign": {"agree": 2, "disagree": 0}, "on_each_pair's_order": {"agree": 0, "disagree": 0, "too_close_to_tell": 1}, "mean_difference": 0.48, "mean_absolute_difference_as_percent_of_the_mean_size": 162.7, "mean_absolute_difference_in_changes_between_members_as_percent_of_their_mean_size": null}}}]}